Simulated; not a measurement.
{"series": "A free film of Hf0.5Zr0.5O2 with faces that come from the fluorite cube's {111}, 5 layers of cations thick, at its crystal's own lattice, with 4 × (O replaced by NH) on each face of the cell", "what_changes": "the phase and its face", "about": "These values are gathered from the members' own records, and the series may have further members that aren't given here. A pair of members is compared in the methods that have both. The methods disagree on it if two put it in opposite orders, each by more than any stated margin, and it's otherwise too close to tell if one is within that margin. Signs are counted likewise. A percentage is null where the mean size is within the margin. Agreement between methods doesn't show that they're right.", "quantities": [{"quantity": "the mean surface energy of its two faces, against free NH3 and H2O at 0 K, in J/m²", "methods_and_checks": ["Single points, in VASP unless another code is named, on r²SCAN+rVV10 structures that the learned potential PET-MAD searched, at 0 K with static nuclei. One-shot HSE06 is HSE06's energy and levels on r²SCAN+rVV10's orbitals, without self-consistency. It hasn't been checked against measurements. A search with twice the effort, from another seed, found a lower form, by over 0.02 J/m², in 3 of 34 films with an ending or moved ions that keep their phase. The largest gain was 0.09 J/m², or 8% of their mean surface energy. The records give the forms so found, but a film with no such start may have missed as much."], "members": [{"member": "monoclinic (P2₁/c), (-111)", "r²SCAN+rVV10": 3.06, "r²SCAN": 2.873, "PBEsol": 2.621, "LDA": 2.838, "one-shot HSE06": 2.635}, {"member": "monoclinic (P2₁/c), (111)", "r²SCAN+rVV10": 3.069, "r²SCAN": 2.879, "PBEsol": 2.652, "LDA": 2.894, "one-shot HSE06": 2.649}, {"member": "polar orthorhombic (Pca2₁), (111)", "note": "Its faces have over 11 μC/cm² of uncancelled charge."}, {"member": "tetragonal (P4₂/nmc), (101)", "note": "The bare film that its change counts from is only metastable, 0.03 J/m² over one that has left the phase, in r²SCAN+rVV10.", "r²SCAN+rVV10": 3.023, "r²SCAN": 2.807, "PBEsol": 2.554, "LDA": 2.837, "one-shot HSE06": 2.559}], "agreement": {"margin": 0.02, "all methods": {"on_each_member's_sign": {"agree": 3, "disagree": 0}, "on_each_pair's_order": {"agree": 1, "disagree": 0, "too_close_to_tell": 2}}, "r²SCAN against r²SCAN+rVV10": {"on_each_member's_sign": {"agree": 3, "disagree": 0}, "on_each_pair's_order": {"agree": 2, "disagree": 0, "too_close_to_tell": 1}, "mean_difference": -0.198, "mean_absolute_difference_as_percent_of_the_mean_size": 6.5, "mean_absolute_difference_in_changes_between_members_as_percent_of_their_mean_size": 63.0}, "PBEsol against r²SCAN+rVV10": {"on_each_member's_sign": {"agree": 3, "disagree": 0}, "on_each_pair's_order": {"agree": 2, "disagree": 0, "too_close_to_tell": 1}, "mean_difference": -0.442, "mean_absolute_difference_as_percent_of_the_mean_size": 14.5, "mean_absolute_difference_in_changes_between_members_as_percent_of_their_mean_size": 113.0}, "LDA against r²SCAN+rVV10": {"on_each_member's_sign": {"agree": 3, "disagree": 0}, "on_each_pair's_order": {"agree": 1, "disagree": 0, "too_close_to_tell": 2}, "mean_difference": -0.194, "mean_absolute_difference_as_percent_of_the_mean_size": 6.4, "mean_absolute_difference_in_changes_between_members_as_percent_of_their_mean_size": 102.2}, "one-shot HSE06 against r²SCAN+rVV10": {"on_each_member's_sign": {"agree": 3, "disagree": 0}, "on_each_pair's_order": {"agree": 2, "disagree": 0, "too_close_to_tell": 1}, "mean_difference": -0.436, "mean_absolute_difference_as_percent_of_the_mean_size": 14.3, "mean_absolute_difference_in_changes_between_members_as_percent_of_their_mean_size": 95.7}}}, {"quantity": "the film's energy over the compound's usual crystal, against free NH3 and H2O at 0 K, in meV per cation", "methods_and_checks": ["Single points, in VASP unless another code is named, on r²SCAN+rVV10 structures that the learned potential PET-MAD searched, at 0 K with static nuclei. One-shot HSE06 is HSE06's energy and levels on r²SCAN+rVV10's orbitals, without self-consistency. It hasn't been checked against measurements. A search with twice the effort, from another seed, found a lower form, by over 0.02 J/m², in 3 of 34 films with an ending or moved ions that keep their phase. The largest gain was 0.09 J/m², or 8% of their mean surface energy. The records give the forms so found, but a film with no such start may have missed as much."], "members": [{"member": "monoclinic (P2₁/c), (-111)", "r²SCAN+rVV10": 839.6, "r²SCAN": 788.5, "PBEsol": 719.1, "LDA": 778.7, "one-shot HSE06": 723.1}, {"member": "monoclinic (P2₁/c), (111)", "r²SCAN+rVV10": 938.3, "r²SCAN": 880.4, "PBEsol": 811.0, "LDA": 884.8, "one-shot HSE06": 809.9}, {"member": "polar orthorhombic (Pca2₁), (111)", "note": "Its faces have over 11 μC/cm² of uncancelled charge.", "r²SCAN+rVV10": 937.2, "r²SCAN": 896.6, "PBEsol": 824.1, "LDA": 879.5, "one-shot HSE06": 839.5}, {"member": "tetragonal (P4₂/nmc), (101)", "note": "The bare film that its change counts from is only metastable, 0.03 J/m² over one that has left the phase, in r²SCAN+rVV10.", "r²SCAN+rVV10": 945.6, "r²SCAN": 904.1, "PBEsol": 825.2, "LDA": 882.8, "one-shot HSE06": 846.0}], "agreement": {"margin": 3.0, "all methods": {"on_each_member's_sign": {"agree": 4, "disagree": 0}, "on_each_pair's_order": {"agree": 3, "disagree": 1, "too_close_to_tell": 2}}, "r²SCAN against r²SCAN+rVV10": {"on_each_member's_sign": {"agree": 4, "disagree": 0}, "on_each_pair's_order": {"agree": 5, "disagree": 0, "too_close_to_tell": 1}, "mean_difference": -47.8, "mean_absolute_difference_as_percent_of_the_mean_size": 5.2, "mean_absolute_difference_in_changes_between_members_as_percent_of_their_mean_size": 19.3}, "PBEsol against r²SCAN+rVV10": {"on_each_member's_sign": {"agree": 4, "disagree": 0}, "on_each_pair's_order": {"agree": 4, "disagree": 0, "too_close_to_tell": 2}, "mean_difference": -120.0, "mean_absolute_difference_as_percent_of_the_mean_size": 13.1, "mean_absolute_difference_in_changes_between_members_as_percent_of_their_mean_size": 13.4}, "LDA against r²SCAN+rVV10": {"on_each_member's_sign": {"agree": 4, "disagree": 0}, "on_each_pair's_order": {"agree": 4, "disagree": 0, "too_close_to_tell": 2}, "mean_difference": -58.7, "mean_absolute_difference_as_percent_of_the_mean_size": 6.4, "mean_absolute_difference_in_changes_between_members_as_percent_of_their_mean_size": 9.7}, "one-shot HSE06 against r²SCAN+rVV10": {"on_each_member's_sign": {"agree": 4, "disagree": 0}, "on_each_pair's_order": {"agree": 5, "disagree": 0, "too_close_to_tell": 1}, "mean_difference": -111.0, "mean_absolute_difference_as_percent_of_the_mean_size": 12.1, "mean_absolute_difference_in_changes_between_members_as_percent_of_their_mean_size": 34.2}}}, {"quantity": "the film's gap, in eV", "methods_and_checks": ["Single points, in VASP unless another code is named, on r²SCAN+rVV10 structures that the learned potential PET-MAD searched, at 0 K with static nuclei. One-shot HSE06 is HSE06's energy and levels on r²SCAN+rVV10's orbitals, without self-consistency. The crystals' ionisation energies in HSE06, one-shot or self-consistent, against 9 from photoemission on oxides and GaN: 7% off on average (our mark is 10%), and 3 are too large in size; the changes between them are 71% off (mark 50%), and 24 of 27 go the right way. This missed our marks. A search with twice the effort, from another seed, found a lower form, by over 0.02 J/m², in 3 of 34 films with an ending or moved ions that keep their phase. The largest gain was 0.09 J/m², or 8% of their mean surface energy. The records give the forms so found, but a film with no such start may have missed as much. With hydrogen on the faces, the levels depend on which of several nearly tied arrangements is lowest. In 33 of our first 94 watered films with several forms, those within 0.1 eV of each other differed by over 0.5 eV in the vacuum's step, and by up to 1.9 eV, or 30% of an ionisation energy. One-shot gaps are wider than self-consistent ones by 10% in TiO2, 32% in CeO2, and within 5% of them in our other compounds that had both."], "members": [{"member": "monoclinic (P2₁/c), (-111)", "r²SCAN+rVV10": 3.79, "one-shot HSE06": 4.58}, {"member": "monoclinic (P2₁/c), (111)", "r²SCAN+rVV10": 3.77, "one-shot HSE06": 4.77}, {"member": "polar orthorhombic (Pca2₁), (111)", "note": "Its faces have over 11 μC/cm² of uncancelled charge.", "r²SCAN+rVV10": 2.94, "one-shot HSE06": 3.68}, {"member": "tetragonal (P4₂/nmc), (101)", "note": "The bare film that its change counts from is only metastable, 0.03 J/m² over one that has left the phase, in r²SCAN+rVV10.", "r²SCAN+rVV10": 4.12, "one-shot HSE06": 5.16}], "agreement": {"margin": 0.05, "one-shot HSE06 against r²SCAN+rVV10": {"on_each_member's_sign": {"agree": 4, "disagree": 0}, "on_each_pair's_order": {"agree": 5, "disagree": 0, "too_close_to_tell": 1}, "mean_difference": 0.892, "mean_absolute_difference_as_percent_of_the_mean_size": 24.4, "mean_absolute_difference_in_changes_between_members_as_percent_of_their_mean_size": 31.2}}}, {"quantity": "the crystal's ionisation energy through the film's faces, as their mean, in eV", "methods_and_checks": ["Single points, in VASP unless another code is named, on r²SCAN+rVV10 structures that the learned potential PET-MAD searched, at 0 K with static nuclei. One-shot HSE06 is HSE06's energy and levels on r²SCAN+rVV10's orbitals, without self-consistency. The crystals' ionisation energies in HSE06, one-shot or self-consistent, against 9 from photoemission on oxides and GaN: 7% off on average (our mark is 10%), and 3 are too large in size; the changes between them are 71% off (mark 50%), and 24 of 27 go the right way. This missed our marks. A search with twice the effort, from another seed, found a lower form, by over 0.02 J/m², in 3 of 34 films with an ending or moved ions that keep their phase. The largest gain was 0.09 J/m², or 8% of their mean surface energy. The records give the forms so found, but a film with no such start may have missed as much. With hydrogen on the faces, the levels depend on which of several nearly tied arrangements is lowest. In 33 of our first 94 watered films with several forms, those within 0.1 eV of each other differed by over 0.5 eV in the vacuum's step, and by up to 1.9 eV, or 30% of an ionisation energy. One-shot gaps are wider than self-consistent ones by 10% in TiO2, 32% in CeO2, and within 5% of them in our other compounds that had both."], "members": [{"member": "monoclinic (P2₁/c), (-111)", "r²SCAN+rVV10": 4.97, "one-shot HSE06": 5.7}, {"member": "monoclinic (P2₁/c), (111)", "r²SCAN+rVV10": 5.65, "one-shot HSE06": 6.38}, {"member": "polar orthorhombic (Pca2₁), (111)", "note": "Its faces have over 11 μC/cm² of uncancelled charge."}, {"member": "tetragonal (P4₂/nmc), (101)", "note": "The bare film that its change counts from is only metastable, 0.03 J/m² over one that has left the phase, in r²SCAN+rVV10.", "r²SCAN+rVV10": 5.93, "one-shot HSE06": 6.63}], "agreement": {"margin": 0.05, "one-shot HSE06 against r²SCAN+rVV10": {"on_each_member's_sign": {"agree": 3, "disagree": 0}, "on_each_pair's_order": {"agree": 3, "disagree": 0}, "mean_difference": 0.72, "mean_absolute_difference_as_percent_of_the_mean_size": 13.1, "mean_absolute_difference_in_changes_between_members_as_percent_of_their_mean_size": 3.1}}}, {"quantity": "the energy of the change from the bare film, against free NH3 and H2O at 0 K, in eV for each (O replaced by NH)", "methods_and_checks": ["Single points, in VASP unless another code is named, on r²SCAN+rVV10 structures that the learned potential PET-MAD searched, at 0 K with static nuclei. One-shot HSE06 is HSE06's energy and levels on r²SCAN+rVV10's orbitals, without self-consistency. It hasn't been checked against measurements. A search with twice the effort, from another seed, found a lower form, by over 0.02 J/m², in 3 of 34 films with an ending or moved ions that keep their phase. The largest gain was 0.09 J/m², or 8% of their mean surface energy. The records give the forms so found, but a film with no such start may have missed as much."], "members": [{"member": "monoclinic (P2₁/c), (-111)", "r²SCAN+rVV10": 1.119, "r²SCAN": 1.15, "PBEsol": 1.025, "LDA": 1.026, "one-shot HSE06": 1.065}, {"member": "monoclinic (P2₁/c), (111)", "r²SCAN+rVV10": 1.09, "r²SCAN": 1.123, "PBEsol": 1.004, "LDA": 1.005, "one-shot HSE06": 1.036}, {"member": "polar orthorhombic (Pca2₁), (111)", "note": "Its faces have over 11 μC/cm² of uncancelled charge.", "r²SCAN+rVV10": 1.069, "r²SCAN": 1.104, "PBEsol": 0.966, "LDA": 0.964, "one-shot HSE06": 1.016}, {"member": "tetragonal (P4₂/nmc), (101)", "note": "The bare film that its change counts from is only metastable, 0.03 J/m² over one that has left the phase, in r²SCAN+rVV10.", "r²SCAN+rVV10": 1.066, "r²SCAN": 1.077, "PBEsol": 0.94, "LDA": 0.98, "one-shot HSE06": 0.97}], "agreement": {"margin": 0.03, "all methods": {"on_each_member's_sign": {"agree": 4, "disagree": 0}, "on_each_pair's_order": {"agree": 2, "disagree": 0, "too_close_to_tell": 4}}, "r²SCAN against r²SCAN+rVV10": {"on_each_member's_sign": {"agree": 4, "disagree": 0}, "on_each_pair's_order": {"agree": 2, "disagree": 0, "too_close_to_tell": 4}, "mean_difference": 0.0275, "mean_absolute_difference_as_percent_of_the_mean_size": 2.5, "mean_absolute_difference_in_changes_between_members_as_percent_of_their_mean_size": null}, "PBEsol against r²SCAN+rVV10": {"on_each_member's_sign": {"agree": 4, "disagree": 0}, "on_each_pair's_order": {"agree": 2, "disagree": 0, "too_close_to_tell": 4}, "mean_difference": -0.102, "mean_absolute_difference_as_percent_of_the_mean_size": 9.4, "mean_absolute_difference_in_changes_between_members_as_percent_of_their_mean_size": null}, "LDA against r²SCAN+rVV10": {"on_each_member's_sign": {"agree": 4, "disagree": 0}, "on_each_pair's_order": {"agree": 2, "disagree": 0, "too_close_to_tell": 4}, "mean_difference": -0.0923, "mean_absolute_difference_as_percent_of_the_mean_size": 8.5, "mean_absolute_difference_in_changes_between_members_as_percent_of_their_mean_size": null}, "one-shot HSE06 against r²SCAN+rVV10": {"on_each_member's_sign": {"agree": 4, "disagree": 0}, "on_each_pair's_order": {"agree": 2, "disagree": 0, "too_close_to_tell": 4}, "mean_difference": -0.0643, "mean_absolute_difference_as_percent_of_the_mean_size": 5.9, "mean_absolute_difference_in_changes_between_members_as_percent_of_their_mean_size": null}}}, {"quantity": "the mean surface stress, in N/m", "methods_and_checks": ["Single points, in VASP unless another code is named, on r²SCAN+rVV10 structures that the learned potential PET-MAD searched, at 0 K with static nuclei. One-shot HSE06 is HSE06's energy and levels on r²SCAN+rVV10's orbitals, without self-consistency. It hasn't been checked against measurements. A search with twice the effort, from another seed, found a lower form, by over 0.02 J/m², in 3 of 34 films with an ending or moved ions that keep their phase. The largest gain was 0.09 J/m², or 8% of their mean surface energy. The records give the forms so found, but a film with no such start may have missed as much."], "members": [{"member": "monoclinic (P2₁/c), (-111)", "r²SCAN+rVV10": 1.69}, {"member": "monoclinic (P2₁/c), (111)", "r²SCAN+rVV10": 2.04}, {"member": "polar orthorhombic (Pca2₁), (111)", "note": "Its faces have over 11 μC/cm² of uncancelled charge."}, {"member": "tetragonal (P4₂/nmc), (101)", "note": "The bare film that its change counts from is only metastable, 0.03 J/m² over one that has left the phase, in r²SCAN+rVV10.", "r²SCAN+rVV10": 1.98}]}]}